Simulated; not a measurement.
{"formula": "Fe3Si", "space_group": "Pm-3n", "property": "electric field gradients and quadrupole couplings", "method": {"name": "r²SCAN", "program": "dft", "known_error": "In our tests on 74 crystals, none a known magnet or with a U, 83 quadrupole couplings lay typically 10% from the measured ones, but small ones can be far off, and in four salts with nearly degenerate d orbitals Fe's Mössbauer splittings were mostly 1.6 to 3 times too large."}, "notes": ["The gradients are for atoms at rest. Vzz is the tensor's principal value of largest size.", "The gradients are those of the magnetic state, whose order, uneven filling of the orbitals or slight distortion can give a site a gradient or an asymmetry that the structure's symmetry forbids. Where it makes a site's atoms differ, the largest is given.", "The remaining notes are on the crystal's structure and ground state.", "r²SCAN can give a metal moments that are too large, or that the real one lacks, and can choose the wrong order."], "structure": {"cell": {"a": 4.529}, "sites": [["Fe", "6c", 0.25, 0, 0.5], ["Si", "2a", 0, 0, 0]], "relaxed_in": "r²SCAN", "starting_structure": "a calculated one from the Alexandria database"}, "values": {"sites": {"Fe": {"Vzz_1e21_V_per_m2": -6.49, "asymmetry": 0.0, "Vzz_axis": "along ⟨100⟩ (towards a neighbouring Fe)"}, "Si": {"Vzz_1e21_V_per_m2": 0.0}}}, "ground_state": {"method": "r²SCAN", "program": "dft", "energy_above_hull_meV_per_atom": 0, "magnetic_order": "ferromagnetic"}, "notes_on_the_results": {"notes": ["Among the atoms of Fe, Vzz lies along 3 different directions.", "By Löwdin's projections, Fe's d orbitals hold 6.80 electrons, and dxy + dx²−y² − (dxz + dyz)/2 − dz² is −0.13, with z along the axis of Vzz. These counts move charge from anions to cations, so they compare only between sites with like neighbours, and to about 0.03 electron. A positive imbalance makes Vzz more positive, but uneven p orbitals, which aren't counted, often outweigh it."]}, "run_times": {"this_property": ["r²SCAN single point with electric field gradients (8 atoms, 4,394 k-points, spin-polarised): 25 s on 16 vCPUs (AMD EPYC).", "r²SCAN single point with electric field gradients (8 atoms, 2,048 k-points, spin-polarised): 42 s on 4 vCPUs (AMD EPYC).", "r²SCAN single point (8 atoms, 11×11×11 k-mesh, spin-polarised): 38 s on 4 vCPUs (AMD EPYC).", "Together these used 12 vCPU-minutes."]}}